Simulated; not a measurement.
{"formula": "Cs2NaYCl6", "space_group": "Fm-3m", "property": "Bader charges", "method": {"name": "r²SCAN+rVV10, with Bader's analysis of the density", "program": "our DFT code", "known_error": "In our tests on over 100 crystals, our DFT code's and VASP's mean charges of an element differed by 0.01 e in the median, and by about 0.3 e at most, in perchlorates, where our DFT code's match a calculation with all the electrons."}, "notes": ["A Bader charge is not an oxidation state: in a salt it's usually smaller, and in an alloy it also counts how the atoms share the space.", "Our own script averages the atoms' charges, and gives any maximum of the density on a bond between two like atoms of a non-metal or metalloid to those atoms.", "The remaining notes are on the crystal's structure and ground state.", "The gap of a halide in r²SCAN+rVV10 is typically 25 to 35% too narrow, by our tests."], "values": {"mean_charges_e": {"Cs": 0.88, "Na": 0.88, "Y": 2.17, "Cl": -0.8}, "mean_basin_volumes_Å3": {"Cs": 38.5, "Na": 8.6, "Y": 13.5, "Cl": 33.7}}, "structure": {"cell": {"a": 10.64}, "sites": [["Cs", "8c", 0.25, 0.25, 0.25], ["Na", "4a", 0, 0, 0], ["Y", "4b", 0.5, 0.5, 0.5], ["Cl", "24e", 0.254, 0, 0]], "relaxed_in": "r²SCAN+rVV10", "starting_structure": "a measured one from the Crystallography Open Database"}, "ground_state": {"method": "r²SCAN+rVV10", "program": "our DFT code", "energy_above_hull_meV_per_atom": 0, "magnetic_order": "none"}, "run_times": {"this_property": ["Our DFT code, r²SCAN+rVV10 single point with Bader charges (10 atoms, 5×5×5 k-mesh): 12 s on 4 vCPUs (AMD EPYC)."]}}